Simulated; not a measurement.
{"material": "amorphous La₀.₈P₀.₂O₁.₇ on 4H-SiC", "family": "amorphous insulators on GaN and silicon carbide", "design": {"channel": "4H-SiC", "host": "La", "guest": "P", "share": 0.2, "nitrogen": 0}, "what": "one periodic stack of amorphous La₀.₈P₀.₂O₁.₇ and 4H-SiC(0001), with two interfaces", "formula": "La27C120H24O70P7Si120", "method": "Quenched from the melt with the learned potential PET-MAD, and partly relaxed in r²SCAN with the channel's inner planes held. The barriers use this stack's line-up, HSE06 edges for the channel, and dielectric-dependent PBE0 edges for the vibrating glass. The channel is two mirrored halves, whose backs are capped with hydrogen and face each other across a gap.", "check_against_measurements": {"summary": "Barriers for holes were compared with 18 photoemission values from three groups, mostly of simple oxides on GaN. A change of insulator within one group's values was 0.63 eV off, against 1.03 eV for predicting no change, but among the metal oxides alone it was hardly better than predicting no change. Barriers for electrons failed the same check (1.6 eV off, no better than no change), and oxynitrides, the interface's own dipole and the other properties are unchecked.", "properties": {"barrier for holes": {"bar": "missed, with an error in a change of 0.63 eV, where 0.5 was allowed and predicting no change gives 1.03", "least_change_taken_as_resolved": "0.65 eV"}}, "failed": {"barrier for electrons": "an error in a change of 1.63 eV, against a bar of 0.50 and 1.60 for predicting no change"}}, "known_limit": "Against 12 measured cases on GaN and SiC, ten of this method's conduction edges were within about 0.8 eV, as often high as low. MgO's was about 3 eV too low, and that of an oxide of Al and Ti 1.5 eV too high. So a change in the barrier for electrons between insulators was no better than predicting none.", "caveats": ["By our own rule, a cell is partly crystallised if its cations' strongest Bragg peak is over half a perfect crystal's. Glassy ones have 0.15 to 0.4 of it, and some lie between.", "The hybrid's gaps of these glasses can miss those of real films by about 2 eV either way. Silica's is 9.9 eV against a measured 8.9 (Afanas'ev and Stesmans, 2000), and MgO's barriers on GaN are 2.3 eV for holes and 0.1 for electrons, against a measured 1.2 and 2.8 (Supardan and colleagues, 2019)."], "quench_ps": 13.8, "partly_crystallised": false, "strongest_bragg_peak_of_the_cations": 0.45, "barriers_ev": {"electrons": 1.266, "holes": 1.47}, "r2scan_gap_at_one_k_point_ev": 0.043, "largest_force_left_ev_angstrom": 0.379, "structure_from_learned_potential": {"lattice_angstrom": [[9.228, 5.328, 0.0], [-9.228, 5.328, 0.0], [0.0, 0.0, 47.156]], "sites_fractional": [["Si", 0.0039, 0.5029, 0.5802], ["Si", 0.1655, 0.831, 0.5813], ["Si", 0.0016, 0.0092, 0.5845], ["Si", 0.1684, 0.3367, 0.5806], ["Si", 0.3412, 0.6699, 0.5803], ["Si", 0.3314, 0.1661, 0.583], ["Si", 0.5018, 0.5008, 0.5785], ["Si", 0.671, 0.838, 0.5818], ["Si", 0.5035, 0.0012, 0.5813], ["Si", 0.666, 0.3355, 0.5797], ["Si", 0.829, 0.6665, 0.5795], ["Si", 0.8353, 0.1706, 0.5817], ["C", 0.1707, 0.6684, 0.5678], ["C", 0.3318, 0.9983, 0.5689], ["C", 0.1682, 0.1687, 0.5679], ["C", 0.3369, 0.5029, 0.567], ["C", 0.5033, 0.8357, 0.5672], ["C", 0.4986, 0.332, 0.5671], ["C", 0.6667, 0.6687, 0.5664], ["C", 0.8362, 0.0042, 0.5678], ["C", 0.6675, 0.1703, 0.5677], ["C", 0.8358, 0.502, 0.5674], ["C", 0.9995, 0.8353, 0.5698], ["C", 0.0014, 0.3374, 0.5674], ["Si", 0.1677, 0.6672, 0.5276], ["Si", 0.3326, 0.9996, 0.5284], ["Si", 0.1665, 0.1665, 0.5284], ["Si", 0.3341, 0.5005, 0.5273], ["Si", 0.5009, 0.8339, 0.5277], ["Si", 0.499, 0.3322, 0.5275], ["Si", 0.6667, 0.6675, 0.5272], ["Si", 0.8343, 0.001, 0.5284], ["Si", 0.6667, 0.1671, 0.5279], ["Si", 0.8337, 0.4999, 0.5274], ["Si", 1.0, 0.8346, 0.5285], ["Si", 0.9998, 0.3335, 0.5278], ["C", 0.1667, 0.5, 0.5145], ["C", 0.3333, 0.8333, 0.5145], ["C", 0.1667, 1.0, 0.5145], ["C", 0.3333, 0.3333, 0.5145], ["C", 0.5, 0.6667, 0.5145], ["C", 0.5, 0.1667, 0.5145], ["C", 0.6667, 0.5, 0.5145], ["C", 0.8333, 0.8333, 0.5145], ["C", 0.6667, 1.0, 0.5145], ["C", 0.8333, 0.3333, 0.5145], ["C", 0.0, 0.6667, 0.5145], ["C", 0.0, 0.1667, 0.5145], ["Si", 0.1667, 0.5, 0.4743], ["Si", 0.3333, 0.8333, 0.4743], ["Si", 0.1667, 1.0, 0.4743], ["Si", 0.3333, 0.3333, 0.4743], ["Si", 0.5, 0.6667, 0.4743], ["Si", 0.5, 0.1667, 0.4743], ["Si", 0.6667, 0.5, 0.4743], ["Si", 0.8333, 0.8333, 0.4743], ["Si", 0.6667, 1.0, 0.4743], ["Si", 0.8333, 0.3333, 0.4743], ["Si", 0.0, 0.6667, 0.4743], ["Si", 0.0, 0.1667, 0.4743], ["C", 0.1667, 0.6667, 0.461], ["C", 0.3333, 0.0, 0.461], ["C", 0.1667, 0.1667, 0.461], ["C", 0.3333, 0.5, 0.461], ["C", 0.5, 0.8333, 0.461], ["C", 0.5, 0.3333, 0.461], ["C", 0.6667, 0.6667, 0.461], ["C", 0.8333, 0.0, 0.461], ["C", 0.6667, 0.1667, 0.461], ["C", 0.8333, 0.5, 0.461], ["C", 0.0, 0.8333, 0.461], ["C", 0.0, 0.3333, 0.461], ["Si", 0.1667, 0.6667, 0.4209], ["Si", 0.3333, 0.0, 0.4209], ["Si", 0.1667, 0.1667, 0.4209], ["Si", 0.3333, 0.5, 0.4209], ["Si", 0.5, 0.8333, 0.4209], ["Si", 0.5, 0.3333, 0.4209], ["Si", 0.6667, 0.6667, 0.4209], ["Si", 0.8333, 0.0, 0.4209], ["Si", 0.6667, 0.1667, 0.4209], ["Si", 0.8333, 0.5, 0.4209], ["Si", 0.0, 0.8333, 0.4209], ["Si", 0.0, 0.3333, 0.4209], ["C", 1.0, 0.5, 0.4077], ["C", 0.1667, 0.8333, 0.4077], ["C", 0.0, 0.0, 0.4077], ["C", 0.1667, 0.3333, 0.4077], ["C", 0.3333, 0.6667, 0.4077], ["C", 0.3333, 0.1667, 0.4077], ["C", 0.5, 0.5, 0.4077], ["C", 0.6667, 0.8333, 0.4077], ["C", 0.5, 1.0, 0.4077], ["C", 0.6667, 0.3333, 0.4077], ["C", 0.8333, 0.6667, 0.4077], ["C", 0.8333, 0.1667, 0.4077], ["Si", 1.0, 0.5, 0.3676], ["Si", 0.1667, 0.8333, 0.3676], ["Si", 0.0, 0.0, 0.3676], ["Si", 0.1667, 0.3333, 0.3676], ["Si", 0.3333, 0.6667, 0.3676], ["Si", 0.3333, 0.1667, 0.3676], ["Si", 0.5, 0.5, 0.3676], ["Si", 0.6667, 0.8333, 0.3676], ["Si", 0.5, 1.0, 0.3676], ["Si", 0.6667, 0.3333, 0.3676], ["Si", 0.8333, 0.6667, 0.3676], ["Si", 0.8333, 0.1667, 0.3676], ["C", 0.1667, 0.6667, 0.3542], ["C", 0.3333, 0.0, 0.3542], ["C", 0.1667, 0.1667, 0.3542], ["C", 0.3333, 0.5, 0.3542], ["C", 0.5, 0.8333, 0.3542], ["C", 0.5, 0.3333, 0.3542], ["C", 0.6667, 0.6667, 0.3542], ["C", 0.8333, 0.0, 0.3542], ["C", 0.6667, 0.1667, 0.3542], ["C", 0.8333, 0.5, 0.3542], ["C", 0.0, 0.8333, 0.3542], ["C", 0.0, 0.3333, 0.3542], ["H", 0.1667, 0.6667, 0.3315], ["H", 0.3333, 0.0, 0.3315], ["H", 0.1667, 0.1667, 0.3315], ["H", 0.3333, 0.5, 0.3315], ["H", 0.5, 0.8333, 0.3315], ["H", 0.5, 0.3333, 0.3315], ["H", 0.6667, 0.6667, 0.3315], ["H", 0.8333, 0.0, 0.3315], ["H", 0.6667, 0.1667, 0.3315], ["H", 0.8333, 0.5, 0.3315], ["H", 0.0, 0.8333, 0.3315], ["H", 0.0, 0.3333, 0.3315], ["Si", 0.994, 0.4987, 0.9993], ["Si", 0.1565, 0.8256, 0.0007], ["Si", 0.0045, 0.0025, 0.0006], ["Si", 0.1716, 0.3314, 0.9989], ["Si", 0.3282, 0.6641, 0.9999], ["Si", 0.3291, 0.1594, 0.9995], ["Si", 0.4992, 0.5051, 0.9995], ["Si", 0.6639, 0.8347, 0.0005], ["Si", 0.4955, 0.9966, 0.9981], ["Si", 0.6635, 0.3373, 0.9981], ["Si", 0.8307, 0.6769, 0.0017], ["Si", 0.8361, 0.165, 0.9977], ["C", 0.1615, 0.6621, 0.0136], ["C", 0.3295, 0.9943, 0.0129], ["C", 0.1689, 0.1674, 0.0139], ["C", 0.3322, 0.5004, 0.0134], ["C", 0.496, 0.8328, 0.013], ["C", 0.4963, 0.3329, 0.0121], ["C", 0.6622, 0.6684, 0.0145], ["C", 0.8338, 0.0003, 0.0131], ["C", 0.666, 0.1676, 0.0107], ["C", 0.8295, 0.5031, 0.0125], ["C", 0.9989, 0.8356, 0.0151], ["C", 0.0009, 0.333, 0.0117], ["Si", 0.1657, 0.6655, 0.0534], ["Si", 0.3329, 0.999, 0.053], ["Si", 0.1673, 0.1671, 0.0535], ["Si", 0.3331, 0.4999, 0.0532], ["Si", 0.4991, 0.8334, 0.0531], ["Si", 0.4993, 0.3333, 0.0527], ["Si", 0.6655, 0.6669, 0.0538], ["Si", 0.8335, 0.0004, 0.0531], ["Si", 0.6666, 0.1668, 0.0522], ["Si", 0.8325, 0.5002, 0.053], ["Si", 0.0, 0.834, 0.0541], ["Si", 0.0003, 0.3331, 0.0525], ["C", 0.1667, 0.5, 0.0666], ["C", 0.3333, 0.8333, 0.0666], ["C", 0.1667, 1.0, 0.0666], ["C", 0.3333, 0.3333, 0.0666], ["C", 0.5, 0.6667, 0.0666], ["C", 0.5, 0.1667, 0.0666], ["C", 0.6667, 0.5, 0.0666], ["C", 0.8333, 0.8333, 0.0666], ["C", 0.6667, 1.0, 0.0666], ["C", 0.8333, 0.3333, 0.0666], ["C", 0.0, 0.6667, 0.0666], ["C", 0.0, 0.1667, 0.0666], ["Si", 0.1667, 0.5, 0.1068], ["Si", 0.3333, 0.8333, 0.1068], ["Si", 0.1667, 1.0, 0.1068], ["Si", 0.3333, 0.3333, 0.1068], ["Si", 0.5, 0.6667, 0.1068], ["Si", 0.5, 0.1667, 0.1068], ["Si", 0.6667, 0.5, 0.1068], ["Si", 0.8333, 0.8333, 0.1068], ["Si", 0.6667, 1.0, 0.1068], ["Si", 0.8333, 0.3333, 0.1068], ["Si", 0.0, 0.6667, 0.1068], ["Si", 0.0, 0.1667, 0.1068], ["C", 0.1667, 0.6667, 0.1202], ["C", 0.3333, 0.0, 0.1202], ["C", 0.1667, 0.1667, 0.1202], ["C", 0.3333, 0.5, 0.1202], ["C", 0.5, 0.8333, 0.1202], ["C", 0.5, 0.3333, 0.1202], ["C", 0.6667, 0.6667, 0.1202], ["C", 0.8333, 0.0, 0.1202], ["C", 0.6667, 0.1667, 0.1202], ["C", 0.8333, 0.5, 0.1202], ["C", 0.0, 0.8333, 0.1202], ["C", 0.0, 0.3333, 0.1202], ["Si", 0.1667, 0.6667, 0.1602], ["Si", 0.3333, 0.0, 0.1602], ["Si", 0.1667, 0.1667, 0.1602], ["Si", 0.3333, 0.5, 0.1602], ["Si", 0.5, 0.8333, 0.1602], ["Si", 0.5, 0.3333, 0.1602], ["Si", 0.6667, 0.6667, 0.1602], ["Si", 0.8333, 0.0, 0.1602], ["Si", 0.6667, 0.1667, 0.1602], ["Si", 0.8333, 0.5, 0.1602], ["Si", 0.0, 0.8333, 0.1602], ["Si", 0.0, 0.3333, 0.1602], ["C", 1.0, 0.5, 0.1734], ["C", 0.1667, 0.8333, 0.1734], ["C", 0.0, 0.0, 0.1734], ["C", 0.1667, 0.3333, 0.1734], ["C", 0.3333, 0.6667, 0.1734], ["C", 0.3333, 0.1667, 0.1734], ["C", 0.5, 0.5, 0.1734], ["C", 0.6667, 0.8333, 0.1734], ["C", 0.5, 1.0, 0.1734], ["C", 0.6667, 0.3333, 0.1734], ["C", 0.8333, 0.6667, 0.1734], ["C", 0.8333, 0.1667, 0.1734], ["Si", 1.0, 0.5, 0.2136], ["Si", 0.1667, 0.8333, 0.2136], ["Si", 0.0, 0.0, 0.2136], ["Si", 0.1667, 0.3333, 0.2136], ["Si", 0.3333, 0.6667, 0.2136], ["Si", 0.3333, 0.1667, 0.2136], ["Si", 0.5, 0.5, 0.2136], ["Si", 0.6667, 0.8333, 0.2136], ["Si", 0.5, 1.0, 0.2136], ["Si", 0.6667, 0.3333, 0.2136], ["Si", 0.8333, 0.6667, 0.2136], ["Si", 0.8333, 0.1667, 0.2136], ["C", 0.1667, 0.6667, 0.2269], ["C", 0.3333, 0.0, 0.2269], ["C", 0.1667, 0.1667, 0.2269], ["C", 0.3333, 0.5, 0.2269], ["C", 0.5, 0.8333, 0.2269], ["C", 0.5, 0.3333, 0.2269], ["C", 0.6667, 0.6667, 0.2269], ["C", 0.8333, 0.0, 0.2269], ["C", 0.6667, 0.1667, 0.2269], ["C", 0.8333, 0.5, 0.2269], ["C", 0.0, 0.8333, 0.2269], ["C", 0.0, 0.3333, 0.2269], ["H", 0.1667, 0.6667, 0.2496], ["H", 0.3333, 0.0, 0.2496], ["H", 0.1667, 0.1667, 0.2496], ["H", 0.3333, 0.5, 0.2496], ["H", 0.5, 0.8333, 0.2496], ["H", 0.5, 0.3333, 0.2496], ["H", 0.6667, 0.6667, 0.2496], ["H", 0.8333, 0.0, 0.2496], ["H", 0.6667, 0.1667, 0.2496], ["H", 0.8333, 0.5, 0.2496], ["H", 0.0, 0.8333, 0.2496], ["H", 0.0, 0.3333, 0.2496], ["P", 0.5345, 0.9927, 0.7299], ["O", 0.3484, 0.6697, 0.615], ["La", 0.1684, 0.6862, 0.7319], ["O", 0.6751, 0.1894, 0.8484], ["O", 0.8008, 0.4489, 0.789], ["La", 0.6667, 0.9607, 0.8606], ["La", 0.7165, 0.5459, 0.7554], ["O", 0.5035, 0.5185, 0.9648], ["O", 0.6643, 0.3668, 0.6149], ["O", 0.4546, 0.8515, 0.7475], ["La", 0.7391, 0.015, 0.6498], ["La", 0.661, 0.192, 0.7957], ["O", 0.5286, 0.7178, 0.8658], ["O", 0.8423, 0.1588, 0.9628], ["La", 0.6721, 0.166, 0.9327], ["La", 0.5074, 0.7373, 0.7866], ["O", 0.7957, 0.6363, 0.6143], ["O", 0.6909, 0.6789, 0.9146], ["O", 0.9688, 0.9973, 0.7447], ["O", 0.1763, 0.3563, 0.6137], ["O", 0.6746, 0.9655, 0.8083], ["La", 0.0826, 0.4392, 0.7951], ["La", 0.8467, 0.5821, 0.9349], ["La", 0.7922, 0.4057, 0.6831], ["O", 0.0523, 0.9094, 0.7842], ["O", 0.5131, 0.0029, 0.6149], ["La", 0.398, 0.2037, 0.722], ["O", 0.6925, 0.4081, 0.9018], ["O", 0.9504, 0.7463, 0.7408], ["O", 0.3195, 0.6582, 0.9652], ["P", 0.0483, 0.9204, 0.879], ["O", 0.4272, 0.9821, 0.7065], ["La", 0.4165, 0.1081, 0.8593], ["La", 0.1355, 0.462, 0.9351], ["O", 0.0997, 0.8798, 0.8519], ["O", 0.4467, 0.1816, 0.8093], ["O", 0.6606, 0.3491, 0.9629], ["O", 0.4385, 0.4287, 0.7587], ["O", 0.8365, 0.1821, 0.6152], ["P", 0.0779, 0.6604, 0.6368], ["O", 0.7118, 0.7292, 0.7831], ["O", 0.4582, 0.12, 0.9087], ["O", 0.1191, 0.6544, 0.7772], ["La", 0.3391, 0.3172, 0.8084], ["O", 0.3347, 0.1631, 0.617], ["O", 0.6602, 0.8392, 0.966], ["O", 0.1522, 0.8016, 0.6177], ["O", 0.6679, 0.966, 0.9099], ["O", 0.5594, 0.1232, 0.7487], ["La", 0.9657, 0.6866, 0.8132], ["O", 0.654, 0.4989, 0.6583], ["O", 0.6745, 0.8356, 0.6153], ["O", 0.8975, 0.2131, 0.7753], ["O", 0.9833, 0.4522, 0.7169], ["P", 0.041, 0.9054, 0.7512], ["O", 0.3821, 0.3205, 0.8561], ["La", 0.9058, 0.0242, 0.7954], ["O", 0.3309, 0.5461, 0.8141], ["La", 0.4954, 0.716, 0.9297], ["O", 0.9791, 0.495, 0.9643], ["O", 0.6565, 0.1795, 0.6672], ["O", 0.5225, 0.4998, 0.6139], ["O", 0.4227, 0.8993, 0.8494], ["O", 0.3244, 0.4444, 0.9051], ["O", 0.0941, 0.2255, 0.824], ["P", 0.6578, 0.5024, 0.6272], ["P", 0.3545, 0.6635, 0.6482], ["O", 0.2288, 0.3124, 0.7239], ["O", 0.6801, 0.019, 0.7186], ["O", 0.3261, 0.1418, 0.9649], ["O", 0.1912, 0.3303, 0.9644], ["La", 0.8534, 0.9266, 0.9348], ["O", 0.4668, 0.8069, 0.66], ["O", 0.2684, 0.7057, 0.9081], ["O", 0.3252, 0.1692, 0.6782], ["O", 0.1293, 0.8025, 0.9669], ["O", 0.0098, 0.0256, 0.6181], ["O", 0.8264, 0.7068, 0.968], ["O", 0.6389, 0.399, 0.7173], ["La", 0.1473, 0.2606, 0.8735], ["O", 0.0207, 0.0091, 0.9666], ["O", 0.9689, 0.6477, 0.6577], ["O", 0.9311, 0.9632, 0.8728], ["La", 0.1747, 0.2282, 0.6508], ["O", 0.0151, 0.5287, 0.6159], ["P", 0.2759, 0.3997, 0.7522], ["La", 0.4273, 0.3276, 0.9353], ["La", 0.8471, 0.4061, 0.8666], ["O", 0.9581, 0.1556, 0.6774], ["O", 0.335, 0.5261, 0.6597], ["La", 0.5986, 0.5483, 0.8735], ["O", 0.2941, 0.5538, 0.7481], ["O", 0.9902, 0.3326, 0.8935], ["O", 0.0031, 0.8074, 0.9027], ["O", 0.1898, 0.9636, 0.7377], ["O", 0.4884, 0.9903, 0.9629], ["O", 0.2017, 0.6642, 0.6554], ["O", 0.0529, 0.5455, 0.8367], ["La", 0.2741, 0.915, 0.9318], ["La", 0.2912, 0.6668, 0.8603], ["O", 0.1821, 0.0619, 0.8908], ["La", 0.9439, 0.2055, 0.7223], ["La", 0.4193, 0.0457, 0.6545], ["O", 0.7912, 0.5768, 0.8472]]}, "structure_after_r2scan": {"lattice_angstrom": [[9.228, 5.328, 0.0], [-9.228, 5.328, 0.0], [0.0, 0.0, 47.156]], "sites_fractional": [["Si", 0.0043, 0.5021, 0.5804], ["Si", 0.1657, 0.8304, 0.5813], ["Si", 0.0014, 0.0074, 0.5848], ["Si", 0.1688, 0.3356, 0.5811], ["Si", 0.3407, 0.6677, 0.5805], ["Si", 0.332, 0.1645, 0.5834], ["Si", 0.5016, 0.4999, 0.5789], ["Si", 0.6707, 0.8357, 0.5818], ["Si", 0.5042, 1.0, 0.5817], ["Si", 0.6667, 0.335, 0.58], ["Si", 0.8292, 0.6659, 0.5798], ["Si", 0.8357, 0.1707, 0.5824], ["C", 0.1707, 0.6675, 0.5681], ["C", 0.3322, 0.9971, 0.5691], ["C", 0.1675, 0.1668, 0.5683], ["C", 0.3364, 0.5012, 0.5673], ["C", 0.5023, 0.8339, 0.5674], ["C", 0.4984, 0.3307, 0.5675], ["C", 0.6665, 0.6672, 0.5665], ["C", 0.8352, 0.0032, 0.5682], ["C", 0.667, 0.1691, 0.568], ["C", 0.8362, 0.5012, 0.5677], ["C", 0.9993, 0.8343, 0.57], ["C", 0.0011, 0.336, 0.5678], ["Si", 0.1679, 0.6671, 0.5278], ["Si", 0.333, 0.9995, 0.5285], ["Si", 0.1667, 0.1665, 0.5285], ["Si", 0.3343, 0.5003, 0.5275], ["Si", 0.5009, 0.8336, 0.5279], ["Si", 0.499, 0.3322, 0.5277], ["Si", 0.6667, 0.6675, 0.5273], ["Si", 0.8344, 0.0012, 0.5285], ["Si", 0.6671, 0.1672, 0.5281], ["Si", 0.834, 0.4999, 0.5276], ["Si", 1.0, 0.8345, 0.5286], ["Si", 1.0, 0.3335, 0.528], ["C", 0.1667, 0.5, 0.5145], ["C", 0.3333, 0.8333, 0.5145], ["C", 0.1667, 1.0, 0.5145], ["C", 0.3333, 0.3333, 0.5145], ["C", 0.5, 0.6667, 0.5145], ["C", 0.5, 0.1667, 0.5145], ["C", 0.6667, 0.5, 0.5145], ["C", 0.8333, 0.8333, 0.5145], ["C", 0.6667, 1.0, 0.5145], ["C", 0.8333, 0.3333, 0.5145], ["C", 0.0, 0.6667, 0.5145], ["C", 0.0, 0.1667, 0.5145], ["Si", 0.1667, 0.5, 0.4743], ["Si", 0.3333, 0.8333, 0.4743], ["Si", 0.1667, 1.0, 0.4743], ["Si", 0.3333, 0.3333, 0.4743], ["Si", 0.5, 0.6667, 0.4743], ["Si", 0.5, 0.1667, 0.4743], ["Si", 0.6667, 0.5, 0.4743], ["Si", 0.8333, 0.8333, 0.4743], ["Si", 0.6667, 1.0, 0.4743], ["Si", 0.8333, 0.3333, 0.4743], ["Si", 0.0, 0.6667, 0.4743], ["Si", 0.0, 0.1667, 0.4743], ["C", 0.1667, 0.6667, 0.461], ["C", 0.3333, 0.0, 0.461], ["C", 0.1667, 0.1667, 0.461], ["C", 0.3333, 0.5, 0.461], ["C", 0.5, 0.8333, 0.461], ["C", 0.5, 0.3333, 0.461], ["C", 0.6667, 0.6667, 0.461], ["C", 0.8333, 0.0, 0.461], ["C", 0.6667, 0.1667, 0.461], ["C", 0.8333, 0.5, 0.461], ["C", 0.0, 0.8333, 0.461], ["C", 0.0, 0.3333, 0.461], ["Si", 0.1667, 0.6667, 0.4209], ["Si", 0.3333, 0.0, 0.4209], ["Si", 0.1667, 0.1667, 0.4209], ["Si", 0.3333, 0.5, 0.4209], ["Si", 0.5, 0.8333, 0.4209], ["Si", 0.5, 0.3333, 0.4209], ["Si", 0.6667, 0.6667, 0.4209], ["Si", 0.8333, 0.0, 0.4209], ["Si", 0.6667, 0.1667, 0.4209], ["Si", 0.8333, 0.5, 0.4209], ["Si", 0.0, 0.8333, 0.4209], ["Si", 0.0, 0.3333, 0.4209], ["C", 1.0, 0.5, 0.4077], ["C", 0.1667, 0.8333, 0.4077], ["C", 0.0, 0.0, 0.4077], ["C", 0.1667, 0.3333, 0.4077], ["C", 0.3333, 0.6667, 0.4077], ["C", 0.3333, 0.1667, 0.4077], ["C", 0.5, 0.5, 0.4077], ["C", 0.6667, 0.8333, 0.4077], ["C", 0.5, 1.0, 0.4077], ["C", 0.6667, 0.3333, 0.4077], ["C", 0.8333, 0.6667, 0.4077], ["C", 0.8333, 0.1667, 0.4077], ["Si", 1.0, 0.5, 0.3676], ["Si", 0.1667, 0.8333, 0.3676], ["Si", 0.0, 0.0, 0.3676], ["Si", 0.1667, 0.3333, 0.3676], ["Si", 0.3333, 0.6667, 0.3676], ["Si", 0.3333, 0.1667, 0.3676], ["Si", 0.5, 0.5, 0.3676], ["Si", 0.6667, 0.8333, 0.3676], ["Si", 0.5, 1.0, 0.3676], ["Si", 0.6667, 0.3333, 0.3676], ["Si", 0.8333, 0.6667, 0.3676], ["Si", 0.8333, 0.1667, 0.3676], ["C", 0.1667, 0.6667, 0.3542], ["C", 0.3333, 0.0, 0.3542], ["C", 0.1667, 0.1667, 0.3542], ["C", 0.3333, 0.5, 0.3542], ["C", 0.5, 0.8333, 0.3542], ["C", 0.5, 0.3333, 0.3542], ["C", 0.6667, 0.6667, 0.3542], ["C", 0.8333, 0.0, 0.3542], ["C", 0.6667, 0.1667, 0.3542], ["C", 0.8333, 0.5, 0.3542], ["C", 0.0, 0.8333, 0.3542], ["C", 0.0, 0.3333, 0.3542], ["H", 0.1667, 0.6667, 0.3315], ["H", 0.3333, 0.0, 0.3315], ["H", 0.1667, 0.1667, 0.3315], ["H", 0.3333, 0.5, 0.3315], ["H", 0.5, 0.8333, 0.3315], ["H", 0.5, 0.3333, 0.3315], ["H", 0.6667, 0.6667, 0.3315], ["H", 0.8333, 0.0, 0.3315], ["H", 0.6667, 0.1667, 0.3315], ["H", 0.8333, 0.5, 0.3315], ["H", 0.0, 0.8333, 0.3315], ["H", 0.0, 0.3333, 0.3315], ["Si", 0.9974, 0.4998, 0.999], ["Si", 0.1604, 0.83, 0.0006], ["Si", 0.003, 0.0029, 0.0003], ["Si", 0.1707, 0.3318, 0.9994], ["Si", 0.3301, 0.6652, 0.9989], ["Si", 0.3301, 0.1607, 0.9995], ["Si", 0.4987, 0.5013, 0.9988], ["Si", 0.6652, 0.833, 0.9996], ["Si", 0.4981, 0.9977, 0.9981], ["Si", 0.6648, 0.3346, 0.9977], ["Si", 0.8325, 0.6738, 0.0005], ["Si", 0.8366, 0.167, 0.9979], ["C", 0.1629, 0.6631, 0.0135], ["C", 0.3309, 0.995, 0.0134], ["C", 0.1674, 0.1657, 0.0142], ["C", 0.3323, 0.4997, 0.0135], ["C", 0.4967, 0.8313, 0.0129], ["C", 0.4971, 0.3309, 0.0124], ["C", 0.6624, 0.6653, 0.0139], ["C", 0.8316, 0.9991, 0.0132], ["C", 0.6656, 0.1662, 0.0116], ["C", 0.8298, 0.5006, 0.0124], ["C", 0.9977, 0.8343, 0.0148], ["C", 0.0001, 0.3327, 0.0125], ["Si", 0.1666, 0.6663, 0.0531], ["Si", 0.3336, 0.9995, 0.053], ["Si", 0.1674, 0.167, 0.0534], ["Si", 0.3339, 0.5007, 0.053], ["Si", 0.4997, 0.8334, 0.0528], ["Si", 0.5001, 0.3335, 0.0526], ["Si", 0.666, 0.6667, 0.0533], ["Si", 0.8335, 0.0004, 0.0529], ["Si", 0.667, 0.167, 0.0522], ["Si", 0.833, 0.5003, 0.0527], ["Si", 0.0002, 0.8342, 0.0538], ["Si", 0.0007, 0.3337, 0.0526], ["C", 0.1667, 0.5, 0.0666], ["C", 0.3333, 0.8333, 0.0666], ["C", 0.1667, 1.0, 0.0666], ["C", 0.3333, 0.3333, 0.0666], ["C", 0.5, 0.6667, 0.0666], ["C", 0.5, 0.1667, 0.0666], ["C", 0.6667, 0.5, 0.0666], ["C", 0.8333, 0.8333, 0.0666], ["C", 0.6667, 1.0, 0.0666], ["C", 0.8333, 0.3333, 0.0666], ["C", 0.0, 0.6667, 0.0666], ["C", 0.0, 0.1667, 0.0666], ["Si", 0.1667, 0.5, 0.1068], ["Si", 0.3333, 0.8333, 0.1068], ["Si", 0.1667, 1.0, 0.1068], ["Si", 0.3333, 0.3333, 0.1068], ["Si", 0.5, 0.6667, 0.1068], ["Si", 0.5, 0.1667, 0.1068], ["Si", 0.6667, 0.5, 0.1068], ["Si", 0.8333, 0.8333, 0.1068], ["Si", 0.6667, 1.0, 0.1068], ["Si", 0.8333, 0.3333, 0.1068], ["Si", 0.0, 0.6667, 0.1068], ["Si", 0.0, 0.1667, 0.1068], ["C", 0.1667, 0.6667, 0.1202], ["C", 0.3333, 0.0, 0.1202], ["C", 0.1667, 0.1667, 0.1202], ["C", 0.3333, 0.5, 0.1202], ["C", 0.5, 0.8333, 0.1202], ["C", 0.5, 0.3333, 0.1202], ["C", 0.6667, 0.6667, 0.1202], ["C", 0.8333, 0.0, 0.1202], ["C", 0.6667, 0.1667, 0.1202], ["C", 0.8333, 0.5, 0.1202], ["C", 0.0, 0.8333, 0.1202], ["C", 0.0, 0.3333, 0.1202], ["Si", 0.1667, 0.6667, 0.1602], ["Si", 0.3333, 0.0, 0.1602], ["Si", 0.1667, 0.1667, 0.1602], ["Si", 0.3333, 0.5, 0.1602], ["Si", 0.5, 0.8333, 0.1602], ["Si", 0.5, 0.3333, 0.1602], ["Si", 0.6667, 0.6667, 0.1602], ["Si", 0.8333, 0.0, 0.1602], ["Si", 0.6667, 0.1667, 0.1602], ["Si", 0.8333, 0.5, 0.1602], ["Si", 0.0, 0.8333, 0.1602], ["Si", 0.0, 0.3333, 0.1602], ["C", 1.0, 0.5, 0.1734], ["C", 0.1667, 0.8333, 0.1734], ["C", 0.0, 0.0, 0.1734], ["C", 0.1667, 0.3333, 0.1734], ["C", 0.3333, 0.6667, 0.1734], ["C", 0.3333, 0.1667, 0.1734], ["C", 0.5, 0.5, 0.1734], ["C", 0.6667, 0.8333, 0.1734], ["C", 0.5, 1.0, 0.1734], ["C", 0.6667, 0.3333, 0.1734], ["C", 0.8333, 0.6667, 0.1734], ["C", 0.8333, 0.1667, 0.1734], ["Si", 1.0, 0.5, 0.2136], ["Si", 0.1667, 0.8333, 0.2136], ["Si", 0.0, 0.0, 0.2136], ["Si", 0.1667, 0.3333, 0.2136], ["Si", 0.3333, 0.6667, 0.2136], ["Si", 0.3333, 0.1667, 0.2136], ["Si", 0.5, 0.5, 0.2136], ["Si", 0.6667, 0.8333, 0.2136], ["Si", 0.5, 1.0, 0.2136], ["Si", 0.6667, 0.3333, 0.2136], ["Si", 0.8333, 0.6667, 0.2136], ["Si", 0.8333, 0.1667, 0.2136], ["C", 0.1667, 0.6667, 0.2269], ["C", 0.3333, 0.0, 0.2269], ["C", 0.1667, 0.1667, 0.2269], ["C", 0.3333, 0.5, 0.2269], ["C", 0.5, 0.8333, 0.2269], ["C", 0.5, 0.3333, 0.2269], ["C", 0.6667, 0.6667, 0.2269], ["C", 0.8333, 0.0, 0.2269], ["C", 0.6667, 0.1667, 0.2269], ["C", 0.8333, 0.5, 0.2269], ["C", 0.0, 0.8333, 0.2269], ["C", 0.0, 0.3333, 0.2269], ["H", 0.1667, 0.6667, 0.2496], ["H", 0.3333, 0.0, 0.2496], ["H", 0.1667, 0.1667, 0.2496], ["H", 0.3333, 0.5, 0.2496], ["H", 0.5, 0.8333, 0.2496], ["H", 0.5, 0.3333, 0.2496], ["H", 0.6667, 0.6667, 0.2496], ["H", 0.8333, 0.0, 0.2496], ["H", 0.6667, 0.1667, 0.2496], ["H", 0.8333, 0.5, 0.2496], ["H", 0.0, 0.8333, 0.2496], ["H", 0.0, 0.3333, 0.2496], ["P", 0.5391, 0.9676, 0.7289], ["O", 0.347, 0.6618, 0.6154], ["La", 0.183, 0.6817, 0.7304], ["O", 0.6705, 0.1449, 0.8482], ["O", 0.8147, 0.38, 0.7977], ["La", 0.668, 0.9269, 0.8604], ["La", 0.8058, 0.5124, 0.7533], ["O", 0.4962, 0.5016, 0.9645], ["O", 0.6666, 0.3667, 0.6155], ["O", 0.481, 0.84, 0.7507], ["La", 0.7338, 0.0052, 0.6495], ["La", 0.6409, 0.1241, 0.7947], ["O", 0.5293, 0.6928, 0.8738], ["O", 0.8422, 0.1666, 0.9636], ["La", 0.6786, 0.152, 0.9298], ["La", 0.5506, 0.6867, 0.7817], ["O", 0.7964, 0.6367, 0.6148], ["O", 0.6764, 0.6275, 0.9148], ["O", 0.9813, 0.9937, 0.7445], ["O", 0.1744, 0.3515, 0.6144], ["O", 0.688, 0.9137, 0.8083], ["La", 0.0519, 0.4117, 0.7917], ["La", 0.841, 0.5566, 0.9327], ["La", 0.7939, 0.3886, 0.6789], ["O", 0.0639, 0.8978, 0.7827], ["O", 0.5133, 0.9971, 0.6154], ["La", 0.418, 0.2095, 0.7203], ["O", 0.7078, 0.3757, 0.8997], ["O", 0.9817, 0.756, 0.7355], ["O", 0.3207, 0.659, 0.9645], ["P", 0.0509, 0.9015, 0.8802], ["O", 0.4144, 0.9336, 0.7079], ["La", 0.413, 0.075, 0.8585], ["La", 0.1269, 0.4421, 0.9333], ["O", 0.1054, 0.8678, 0.8527], ["O", 0.4481, 0.1517, 0.8106], ["O", 0.6617, 0.3386, 0.9627], ["O", 0.4282, 0.4102, 0.7583], ["O", 0.8336, 0.1821, 0.616], ["P", 0.0803, 0.6604, 0.6369], ["O", 0.7511, 0.6599, 0.7845], ["O", 0.4565, 0.0993, 0.9093], ["O", 0.0666, 0.6201, 0.7733], ["La", 0.3514, 0.2994, 0.8078], ["O", 0.331, 0.1559, 0.6175], ["O", 0.6622, 0.8297, 0.9654], ["O", 0.1521, 0.8017, 0.6181], ["O", 0.6753, 0.9448, 0.9103], ["O", 0.5678, 0.1081, 0.7454], ["La", 0.9672, 0.681, 0.8139], ["O", 0.6562, 0.4969, 0.6586], ["O", 0.6731, 0.8295, 0.6153], ["O", 0.8823, 0.176, 0.7739], ["O", 0.9681, 0.4506, 0.7205], ["P", 0.061, 0.9077, 0.7495], ["O", 0.3788, 0.2874, 0.8571], ["La", 0.9288, 0.0175, 0.7956], ["O", 0.4153, 0.54, 0.8185], ["La", 0.4942, 0.6858, 0.9284], ["O", 0.9872, 0.4967, 0.9644], ["O", 0.6366, 0.1605, 0.6688], ["O", 0.5231, 0.4986, 0.6145], ["O", 0.4242, 0.8672, 0.8508], ["O", 0.3142, 0.4156, 0.9058], ["O", 0.0999, 0.2184, 0.8236], ["P", 0.6591, 0.5021, 0.6274], ["P", 0.3545, 0.6565, 0.6484], ["O", 0.2266, 0.3048, 0.722], ["O", 0.6818, 0.995, 0.7157], ["O", 0.3257, 0.1427, 0.9654], ["O", 0.1838, 0.328, 0.9655], ["La", 0.8544, 0.8979, 0.9336], ["O", 0.4733, 0.7961, 0.6602], ["O", 0.2636, 0.6745, 0.9072], ["O", 0.3227, 0.1541, 0.6783], ["O", 0.1388, 0.8147, 0.9669], ["O", 0.0056, 0.0212, 0.6186], ["O", 0.8315, 0.6951, 0.9667], ["O", 0.6618, 0.3916, 0.7168], ["La", 0.1439, 0.2337, 0.8732], ["O", 0.0103, 0.0094, 0.9665], ["O", 0.9727, 0.6466, 0.6583], ["O", 0.933, 0.9447, 0.8748], ["La", 0.1745, 0.2207, 0.6506], ["O", 0.0182, 0.5276, 0.6166], ["P", 0.2648, 0.3719, 0.7523], ["La", 0.4324, 0.3079, 0.9329], ["La", 0.8465, 0.3766, 0.8596], ["O", 0.9541, 0.162, 0.6765], ["O", 0.3256, 0.5177, 0.661], ["La", 0.5931, 0.5187, 0.8701], ["O", 0.2679, 0.5222, 0.7534], ["O", 0.9904, 0.3152, 0.8915], ["O", 0.0014, 0.784, 0.9033], ["O", 0.2159, 0.9808, 0.7388], ["O", 0.493, 0.9913, 0.9636], ["O", 0.2087, 0.6723, 0.6556], ["O", 0.069, 0.5352, 0.8347], ["La", 0.2841, 0.885, 0.931], ["La", 0.2968, 0.6323, 0.8591], ["O", 0.1816, 0.039, 0.8936], ["La", 0.9414, 0.1898, 0.7218], ["La", 0.4017, 0.0202, 0.6542], ["O", 0.8002, 0.5644, 0.8487]]}, "definitions": "The barrier for holes is the channel's valence edge less the insulator's, and that for electrons is the insulator's conduction edge less the channel's. By our own rule, the glass's valence edge passes over one filled level for every 20 anions, which in oxides usually puts it 0.2 to 0.7 eV under the highest, and with nitrogen can put it further. Its conduction edge passes over up to as many empty levels that are spread over fewer than ten atoms.", "run_times": ["r²SCAN and HSE06 on the channel's crystal (8 atoms): 8 s on 16 vCPUs (Intel Xeon).", "melt, quench and vibrations of the glass with PET-MAD, 6 runs (97 atoms): 1,382 to 1,600 s each on 4 vCPUs (Intel Xeon).", "r²SCAN relaxation of the glass in the DFT code, 6 runs (97 atoms): 330 to 1,304 s each on 16 vCPUs (Intel Xeon).", "levels of the glass in the DFT code, once with HSE06 and twice with dielectric-dependent PBE0, 6 runs (97 atoms): 269 to 542 s each on 16 vCPUs (AMD EPYC, Intel Xeon).", "melt and quench of the insulator on the channel with PET-MAD, 10 runs (272 atoms): 745 to 1,387 s each on 16 vCPUs (AMD EPYC, Intel Xeon).", "r²SCAN relaxation of the stack in the DFT code, 10 runs (368 atoms): 270 to 1,021 s each on 16 vCPUs (AMD EPYC, Intel Xeon)."]}